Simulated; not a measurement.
{"material": "YGa₆ on GaN(0001)", "family": "contacts to nitride semiconductors", "design": {"semiconductor": "GaN", "face": "(0001)", "contact": "YGa6"}, "name": "YGa₆ on GaN(0001)", "semiconductor": "GaN", "semiconductor_face": "(0001)", "contact": "YGa6", "contact_structure": "relaxed from COD 1523759", "contact_space_group": "P4/nbm", "spin": "none, so any magnetic order is left out", "terminating_element": null, "segregated_element": null, "method": "Periodic cells of alternating semiconductor and contact, each with two interfaces and its own orientation of the contact, which takes the strain. The learned potential PET-MAD chose each cell's endings and arrangement. Our DFT code then relaxed all but the semiconductor's middle in r²SCAN (PAW, 480 eV). A barrier joins r²SCAN's Fermi level to the bulk's HSE06 band edges through the electrostatic potential in that middle, with spin–orbit coupling in the valence edge. It is the named face's, and the interface energy is the mean of that face's and the opposite one's. The interface energy is against the bulk semiconductor and the strained contact, whose strain energy is the learned potential's, at the chemical potentials given, which are in the middle of any range that is left free, and against the pure element for any added atoms. That with no reservoir has each cell at the potentials that favour it least, of those that the two crystals allow. A relaxation has settled once its forces are under 0.12 eV/Å and the next step promises under 0.03 eV, or once they are under 0.35 eV/Å and two steps have gained under 0.03 eV.", "check_against_measurements": {"summary": "This method failed its comparison with measurements on such contacts. Against published electron barriers of 13 contacts on GaN and AlN, it was 1.16 eV off (root mean square), though studies of n-type and p-type layers differ by more than that among themselves. Within one study, the difference between two contacts was 1.00 eV off, which is worse than the 0.42 eV of predicting none. AlGaN₂, BN, most compounds and interface energies are unchecked. That comparison came before the search was made to favour stoichiometric faces, and a rerun of most of its cases was still worse than predicting none. The calculated gaps of GaN and AlN are 3.15 and 5.61 eV, against a measured 3.43 (Liu et al., MRS Proceedings) and 6.02 (Physical Review B 82, 075208, 2010). So these values are this method's, and aren't known to be a real contact's.", "properties": {}}, "notes": ["with one cell, the barrier is that of the arrangement found, and another search could give a different one", "on this polar face the barrier is rough, as the potential's slope in the semiconductor's middle is followed in a straight line to the face", "every interface is clean and at 0 K; the search lets the outer 3 to 4 Å of each crystal mix, which for a reactive metal can take up most or all of the contact, as that may be only 11 Å thick", "the search is short and can miss the lowest arrangement, and the barriers have no image lowering or band bending", "the k-mesh is shifted to leave out the zone's centre, so states at a band's very edge aren't sampled; a negative barrier means that the Fermi level lies in the band, and its size is rough", "VASP supplied the band edges' small steps from the k-mesh to the true extrema, and the spin–orbit shift", "in choosing the cells, any more or less N than a stoichiometric face has was priced at whichever end of the semiconductor's range of chemical potentials favours it least", "the search could add or remove outer atoms, so the element that meets the contact needn't be the one that usually ends this face"], "electron_barrier_eV": 0.8, "hole_barrier_eV": 2.35, "hse06_band_gap_eV": 3.15, "interface_energy_J_per_m2": 1.31, "interface_energy_with_no_reservoir_J_per_m2": 1.9, "values_are": "means over the cells", "cells_without_a_result": 0, "barrier_standard_error_eV": 0.27, "barrier_standard_error_is": "from the 0.27 eV by which such a contact's cells usually scatter", "chemical_potentials_against_the_elements_eV": {"Ga": -0.2, "N": -1.1, "Y": -1.23}, "cells": [{"contact_face": "(101)", "contact_strains_percent": [-0.0, -6.9], "area_angstrom2": 52.8, "formula": "Ga83N54Y8", "electron_barrier_eV": 0.8, "hole_barrier_eV": 2.35, "interface_energy_J_per_m2": 1.31, "rough_electron_barrier_at_the_opposite_face_eV": 0.76, "depth_of_the_deepest_atom_whose_bonding_differs_from_the_bulks_angstrom": 5.2, "k_mesh": [6, 4, 1], "largest_force_eV_per_angstrom": 0.09, "relaxation_settled": true, "thickest_mixed_layer_angstrom": 0.0, "contact_atoms": 37, "contact_atoms_over_3.6_angstrom_from_the_semiconductors": 25, "structure_from_the_learned_potential": {"lattice_angstrom": [[0.0, 5.523, 0.0], [-9.565, 0.0, 0.0], [2.715, -2.153, 37.632]], "species": ["Ga", "Ga", "Ga", "Ga", "Ga", "Ga", "Ga", "Y", "Ga", "Y", "Y", "N", "N", "N", "N", "N", "N", "Ga", "Ga", "Ga", "Ga", "Ga", "Ga", "N", "N", "N", "N", "N", "N", "Ga", "Ga", "Ga", "Ga", "Ga", "Ga", "N", "N", "N", "N", "N", "N", "Ga", "Ga", "Ga", "Ga", "Ga", "Ga", "N", "N", "N", "N", "N", "N", "Ga", "Ga", "Ga", "Ga", "Ga", "Ga", "N", "N", "N", "N", "N", "N", "Ga", "Ga", "Ga", "Ga", "Ga", "Ga", "N", "N", "N", "N", "N", "N", "Ga", "Ga", "Ga", "Ga", "Ga", "Ga", "N", "N", "N", "N", "N", "N", "Ga", "Ga", "Ga", "Ga", "Ga", "Ga", "N", "N", "Ga", "N", "Ga", "N", "N", "Ga", "Ga", "Ga", "N", "Ga", "Ga", "N", "N", "N", "Ga", "N", "Ga", "N", "Ga", "Ga", "Ga", "N", "Y", "Ga", "Ga", "Ga", "Y", "Ga", "Ga", "Ga", "Ga", "Ga", "Ga", "Y", "Ga", "Ga", "Ga", "Ga", "Ga", "Ga", "Y", "Ga", "Ga", "Ga", "Ga", "Ga", "Ga", "Y"], "cartesian_positions_angstrom": [[-5.903, 0.818, -15.377], [-5.975, 3.635, -15.688], [-3.704, 2.011, -15.189], [-8.397, 3.795, -14.778], [-2.015, 5.556, -13.966], [-4.074, 3.936, -13.763], [-7.988, 1.276, -14.062], [-1.22, 2.72, -13.126], [-9.465, 5.404, -12.671], [-4.498, 0.979, -12.346], [-6.716, 3.769, -12.379], [-1.581, 2.784, -10.83], [-9.538, 0.021, -10.696], [-4.85, 2.676, -10.743], [-6.324, 5.461, -10.819], [-3.243, 0.055, -10.691], [-7.919, 2.805, -10.691], [-1.628, 4.637, -10.146], [-9.537, 1.895, -10.106], [-3.118, 1.89, -10.006], [-4.746, 4.52, -10.023], [-6.413, 1.764, -9.994], [-7.996, 4.628, -9.959], [-1.591, 4.611, -8.163], [-0.001, 1.856, -8.143], [-3.174, 1.86, -8.09], [-4.784, 4.582, -8.095], [-6.38, 1.812, -8.076], [-7.967, 4.613, -8.057], [-3.175, 5.52, -7.476], [-1.576, 2.79, -7.466], [-0.022, 0.021, -7.469], [-7.979, 2.751, -7.45], [-4.782, 2.748, -7.44], [-6.364, 5.507, -7.419], [-6.372, -0.005, -5.491], [-7.972, 2.76, -5.51], [-3.185, 0.001, -5.527], [-4.782, 2.757, -5.505], [-0.005, 0.005, -5.522], [-1.589, 2.768, -5.52], [-7.977, 4.603, -4.866], [-0.001, 1.842, -4.864], [-4.773, 4.6, -4.861], [-6.377, 1.841, -4.859], [-1.594, 4.606, -4.866], [-3.181, 1.84, -4.869], [-7.971, 4.602, -2.917], [0.0, 1.841, -2.917], [-4.783, 4.602, -2.917], [-6.377, 1.841, -2.917], [-1.594, 4.602, -2.917], [-3.188, 1.841, -2.917], [-6.377, 0.0, -2.277], [-7.971, 2.761, -2.277], [-3.188, 0.0, -2.277], [-4.783, 2.761, -2.277], [0.0, 0.0, -2.277], [-1.594, 2.761, -2.277], [-6.377, 0.0, -0.32], [-7.971, 2.761, -0.32], [-3.188, 0.0, -0.32], [-4.783, 2.761, -0.32], [0.0, 0.0, -0.32], [-1.594, 2.761, -0.32], [-7.971, 4.602, 0.32], [0.0, 1.841, 0.32], [-4.783, 4.602, 0.32], [-6.377, 1.841, 0.32], [-1.594, 4.602, 0.32], [-3.188, 1.841, 0.32], [-7.971, 4.602, 2.277], [0.0, 1.841, 2.277], [-4.783, 4.602, 2.277], [-6.377, 1.841, 2.277], [-1.594, 4.602, 2.277], [-3.188, 1.841, 2.277], [-6.377, 0.0, 2.917], [-7.971, 2.761, 2.917], [-3.188, 0.0, 2.917], [-4.783, 2.761, 2.917], [0.0, 0.0, 2.917], [-1.594, 2.761, 2.917], [-6.349, 0.024, 4.859], [-7.977, 2.79, 4.886], [-3.187, -0.016, 4.895], [-4.778, 2.74, 4.893], [-0.033, 0.018, 4.872], [-1.6, 2.742, 4.896], [-7.972, 4.649, 5.538], [0.014, 1.864, 5.522], [-4.773, 4.575, 5.485], [-6.396, 1.868, 5.517], [-1.609, 4.571, 5.504], [-3.188, 1.817, 5.542], [-4.843, 4.499, 7.476], [-3.189, 1.756, 7.521], [-9.412, 5.349, 7.739], [-9.521, 1.755, 7.531], [-6.573, 5.343, 7.689], [-6.433, 1.759, 7.522], [-1.566, 4.492, 7.52], [-3.223, -0.107, 8.119], [-1.566, 2.622, 8.2], [-4.815, 2.645, 8.162], [-7.98, 4.524, 8.717], [-7.977, 2.552, 8.425], [-1.798, 4.35, 10.836], [-3.276, -0.182, 10.069], [-4.808, 2.596, 10.112], [-1.558, 2.532, 10.183], [-7.999, 4.453, 10.621], [-7.99, 2.435, 10.411], [-3.198, 1.639, 10.786], [-0.124, 5.205, 11.234], [-4.784, 4.382, 10.934], [-6.319, 1.763, 11.094], [-0.033, 1.665, 11.215], [-6.419, -0.178, 11.307], [-0.35, 4.474, 13.425], [-5.367, 2.792, 13.254], [-3.248, 4.23, 13.144], [-3.102, 1.573, 13.341], [-6.048, 0.093, 13.663], [-8.915, 1.738, 13.79], [-7.202, 3.162, 14.882], [-8.426, 5.395, 15.655], [-3.202, 0.05, 15.363], [-1.337, 2.002, 15.349], [-1.129, 4.636, 16.389], [-4.242, 2.81, 16.139], [-6.963, 1.464, 16.873], [-4.865, -0.015, 17.252], [-6.784, 3.968, 17.445], [-8.976, 4.025, 18.519], [-1.649, 2.774, 17.981], [-9.173, 1.281, 18.173], [-2.446, 0.124, 19.094], [-5.373, 1.653, 19.13], [-3.383, 2.967, 19.809], [-5.173, 4.862, 20.406], [-7.241, 4.103, 21.636], [-9.079, 0.049, 20.468], [-7.181, 1.637, 20.842], [-0.541, 2.764, 21.05]]}, "structure_relaxed_in_r2scan": {"lattice_angstrom": [[0.0, 5.523, 0.0], [-9.565, 0.0, 0.0], [2.636, -1.926, 37.497]], "species": ["Ga", "Ga", "Ga", "Ga", "Ga", "Ga", "Ga", "Y", "Ga", "Y", "Y", "N", "N", "N", "N", "N", "N", "Ga", "Ga", "Ga", "Ga", "Ga", "Ga", "N", "N", "N", "N", "N", "N", "Ga", "Ga", "Ga", "Ga", "Ga", "Ga", "N", "N", "N", "N", "N", "N", "Ga", "Ga", "Ga", "Ga", "Ga", "Ga", "N", "N", "N", "N", "N", "N", "Ga", "Ga", "Ga", "Ga", "Ga", "Ga", "N", "N", "N", "N", "N", "N", "Ga", "Ga", "Ga", "Ga", "Ga", "Ga", "N", "N", "N", "N", "N", "N", "Ga", "Ga", "Ga", "Ga", "Ga", "Ga", "N", "N", "N", "N", "N", "N", "Ga", "Ga", "Ga", "Ga", "Ga", "Ga", "N", "N", "Ga", "N", "Ga", "N", "N", "Ga", "Ga", "Ga", "N", "Ga", "Ga", "N", "N", "N", "Ga", "N", "Ga", "N", "Ga", "Ga", "Ga", "N", "Y", "Ga", "Ga", "Ga", "Y", "Ga", "Ga", "Ga", "Ga", "Ga", "Ga", "Y", "Ga", "Ga", "Ga", "Ga", "Ga", "Ga", "Y", "Ga", "Ga", "Ga", "Ga", "Ga", "Ga", "Y"], "cartesian_positions_angstrom": [[-5.661, 0.209, -15.102], [-6.083, 3.233, -15.736], [-3.761, 1.922, -15.26], [-8.51, 3.474, -14.815], [-2.082, 5.626, -14.018], [-4.114, 3.905, -13.828], [-7.73, 1.154, -13.946], [-1.346, 2.77, -13.08], [-9.451, 5.406, -12.742], [-4.51, 1.012, -12.349], [-6.782, 3.843, -12.454], [-1.593, 2.806, -10.801], [-9.546, 0.04, -10.718], [-4.838, 2.7, -10.718], [-6.33, 5.487, -10.789], [-3.25, 0.071, -10.67], [-7.92, 2.835, -10.695], [-1.63, 4.665, -10.154], [-9.535, 1.914, -10.132], [-3.137, 1.901, -9.993], [-4.762, 4.541, -10.027], [-6.416, 1.799, -10.011], [-7.996, 4.652, -9.977], [-1.595, 4.625, -8.152], [-0.002, 1.868, -8.145], [-3.178, 1.873, -8.069], [-4.788, 4.596, -8.08], [-6.385, 1.829, -8.069], [-7.972, 4.628, -8.06], [-3.18, 5.529, -7.479], [-1.575, 2.8, -7.472], [-0.022, 0.034, -7.478], [-7.982, 2.766, -7.461], [-4.789, 2.762, -7.442], [-6.37, 5.522, -7.427], [-6.375, 0.002, -5.488], [-7.974, 2.768, -5.509], [-3.187, 0.006, -5.519], [-4.784, 2.764, -5.497], [-0.005, 0.014, -5.52], [-1.589, 2.775, -5.516], [-7.979, 4.609, -4.871], [-0.002, 1.85, -4.869], [-4.777, 4.607, -4.866], [-6.38, 1.848, -4.864], [-1.594, 4.613, -4.871], [-3.183, 1.847, -4.874], [-7.971, 4.602, -2.917], [0.0, 1.841, -2.917], [-4.783, 4.602, -2.917], [-6.377, 1.841, -2.917], [-1.594, 4.602, -2.917], [-3.188, 1.841, -2.917], [-6.377, 0.0, -2.277], [-7.971, 2.761, -2.277], [-3.188, 0.0, -2.277], [-4.783, 2.761, -2.277], [0.0, 0.0, -2.277], [-1.594, 2.761, -2.277], [-6.377, 0.0, -0.32], [-7.971, 2.761, -0.32], [-3.188, 0.0, -0.32], [-4.783, 2.761, -0.32], [0.0, 0.0, -0.32], [-1.594, 2.761, -0.32], [-7.971, 4.602, 0.32], [0.0, 1.841, 0.32], [-4.783, 4.602, 0.32], [-6.377, 1.841, 0.32], [-1.594, 4.602, 0.32], [-3.188, 1.841, 0.32], [-7.971, 4.602, 2.277], [0.0, 1.841, 2.277], [-4.783, 4.602, 2.277], [-6.377, 1.841, 2.277], [-1.594, 4.602, 2.277], [-3.188, 1.841, 2.277], [-6.377, 0.0, 2.917], [-7.971, 2.761, 2.917], [-3.188, 0.0, 2.917], [-4.783, 2.761, 2.917], [0.0, 0.0, 2.917], [-1.594, 2.761, 2.917], [-6.343, 0.027, 4.843], [-7.974, 2.788, 4.879], [-3.187, -0.02, 4.89], [-4.779, 2.739, 4.887], [-0.038, 0.022, 4.853], [-1.596, 2.741, 4.889], [-7.97, 4.655, 5.554], [0.019, 1.86, 5.532], [-4.781, 4.575, 5.492], [-6.399, 1.862, 5.528], [-1.603, 4.571, 5.508], [-3.186, 1.816, 5.541], [-4.846, 4.495, 7.476], [-3.184, 1.75, 7.509], [-9.385, 5.332, 7.745], [-9.517, 1.748, 7.536], [-6.593, 5.331, 7.713], [-6.434, 1.755, 7.532], [-1.558, 4.485, 7.513], [-3.216, -0.111, 8.12], [-1.562, 2.612, 8.211], [-4.809, 2.636, 8.169], [-7.982, 4.531, 8.784], [-7.979, 2.552, 8.469], [-1.806, 4.324, 10.862], [-3.263, -0.201, 10.052], [-4.79, 2.574, 10.111], [-1.551, 2.51, 10.184], [-8.007, 4.415, 10.686], [-7.987, 2.393, 10.446], [-3.18, 1.604, 10.806], [-0.129, 5.165, 11.319], [-4.763, 4.364, 10.931], [-6.302, 1.726, 11.102], [-0.033, 1.636, 11.27], [-6.397, -0.214, 11.337], [-0.455, 4.28, 13.473], [-5.347, 2.768, 13.224], [-3.286, 4.174, 13.159], [-3.128, 1.55, 13.294], [-6.093, 0.091, 13.709], [-8.952, 1.572, 13.851], [-7.208, 3.061, 14.804], [-8.343, 5.163, 15.597], [-3.179, 0.022, 15.263], [-1.326, 1.94, 15.487], [-1.059, 4.835, 16.419], [-4.21, 2.806, 16.022], [-7.014, 1.403, 16.709], [-4.926, -0.003, 17.088], [-6.668, 3.824, 17.43], [-8.898, 4.035, 18.401], [-1.662, 2.932, 17.916], [-9.25, 1.272, 17.961], [-2.519, 0.228, 18.911], [-5.385, 1.679, 18.914], [-3.482, 3.064, 19.774], [-5.018, 4.957, 20.64], [-7.298, 4.184, 21.531], [-9.094, 0.122, 20.278], [-7.218, 1.784, 20.537], [-0.548, 2.803, 20.854]]}}], "notes_on_the_results": {"notes": ["the search could add or remove atoms at the chemical potentials given, as if from a reservoir, and the interface energy includes what that gained; had the two crystals been their only source, with pure elements left over, the same cells would give 1.90 J/m², or less if those elements reacted in turn"]}, "run_times": ["structure search with the learned potential PET-MAD (145 atoms): 702 s on 16 vCPUs (AMD EPYC).", "r²SCAN relaxation in our DFT code (145 atoms): 197 s on 16 vCPUs (AMD EPYC).", "r²SCAN single point in our DFT code (145 atoms): 1,814 s on 16 vCPUs (Intel Xeon)."]}